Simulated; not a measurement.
{"formula": "Sc2MnC3", "space_group": "Pbam", "property": "electric field gradients and quadrupole couplings", "method": {"name": "r²SCAN", "program": "dft", "known_error": "In our tests on 74 crystals, none a known magnet or with a U, 83 quadrupole couplings lay typically 10% from the measured ones, but small ones can be far off, and in four salts with nearly degenerate d orbitals Fe's Mössbauer splittings were mostly 1.6 to 3 times too large."}, "notes": ["The gradients are for atoms at rest. Vzz is the tensor's principal value of largest size. A coupling is the size of eQVzz/h, for the isotope's tabulated quadrupole moment Q (Stone, IAEA, INDC(NDS)-0833, 2021). A site's number counts its element's sites in the structure's order.", "The remaining notes are on the crystal's structure and ground state.", "r²SCAN can give a metal moments that are too large, or that the real one lacks, and can choose the wrong order."], "caution": "Some of these results are doubtful; see the notes after them.", "values": {"sites": {"Sc1": {"Vzz_1e21_V_per_m2": -6.86, "asymmetry": 0.27, "Vzz_axis": "towards a neighbouring C", "isotope": "45Sc", "quadrupole_coupling_size_MHz": 36.5, "highest_NQR_line_MHz": 7.76}, "Sc2": {"Vzz_1e21_V_per_m2": 6.97, "asymmetry": 0.01, "Vzz_axis": "at 88° to its shortest bond (to C)", "isotope": "45Sc", "quadrupole_coupling_size_MHz": 37.1, "highest_NQR_line_MHz": 7.94}, "Sc3": {"Vzz_1e21_V_per_m2": -3.53, "asymmetry": 0.04, "Vzz_axis": "towards a neighbouring C", "isotope": "45Sc", "quadrupole_coupling_size_MHz": 18.8, "highest_NQR_line_MHz": 4.03}, "Mn": {"Vzz_1e21_V_per_m2": -3.35, "asymmetry": 0.54, "isotope": "55Mn", "quadrupole_coupling_size_MHz": 26.7, "highest_NQR_line_MHz": 7.63}, "C1": {"Vzz_1e21_V_per_m2": -0.51, "asymmetry": 0.11}, "C2": {"Vzz_1e21_V_per_m2": 1.44, "asymmetry": 0.78}, "C3": {"Vzz_1e21_V_per_m2": -1.26, "asymmetry": 0.55}}}, "structure": {"cell": {"a": 5.813, "b": 14.007, "c": 3.301}, "sites": [["Sc", "2a", 0, 0, 0], ["Sc", "2d", 0, 0.5, 0.5], ["Sc", "4g", 0.1127, 0.3113, 0], ["Mn", "4h", 0.2, 0.1556, 0.5], ["C", "4g", 0.1802, 0.5896, 0], ["C", "4h", 0.1116, 0.7807, 0.5], ["C", "4h", 0.1461, 0.882, 0.5]], "relaxed_in": "r²SCAN", "starting_structure": "a guess, made by putting other elements into another crystal's structure, and relaxing or resizing it with learned potentials"}, "ground_state": {"method": "r²SCAN", "program": "dft", "energy_above_hull_meV_per_atom": 24, "magnetic_order": "antiferromagnetic"}, "notes_on_the_results": {"notes": ["At Mn, C1, C2 and C3, a coarser mesh of k-points may change the gradient by up to a quarter, or by 0.04 × 10²¹ V/m² where it is small.", "The gradients are those of the magnetic state, whose order, uneven filling of the orbitals or slight distortion can give a site a gradient or an asymmetry that the structure's symmetry forbids. Where it makes a site's atoms differ, the largest is given. Vzz runs from −3.53 to −3.11 at Sc3, from −3.35 to −2.99 at Mn, from +1.29 to +1.44 at C2 and from −1.26 to −1.01 at C3. An NQR line leaves out the hyperfine field of that order, which would split it.", "The remaining notes are on the crystal's structure and ground state.", "In its magnetic order, a distortion shifts atoms by up to 0.01 Å, which is averaged out in the structure that is given."]}, "run_times": {"this_property": ["r²SCAN single point with electric field gradients, 2 runs (48 atoms, spin-polarised): 53 s (120 k-points) and 88 s (192 k-points) on 16 vCPUs (AMD EPYC)."]}}